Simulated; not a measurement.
{"formula": "MoSe2", "space_group": "P6_3/mmc", "property": "band gap", "method": {"name": "HSE06, without phonons or spin–orbit coupling, but for the values that name the coupling", "program": "dft", "known_error": "In our tests on 150 semiconductors to which it gave 1 to 4 eV, HSE06 missed the measured gap by 0.3 eV on average, and was up to about 1 eV too narrow in ionic ones."}, "notes": ["HSE06's band edges were sought on its k-mesh, at points where the ground state's bands lie at or near their edges, and where its own levels pointed to a narrower gap. So a place that symmetry doesn't fix is usually taken from those bands, and is only rough.", "Coordinates of k are in the reciprocal axes of the conventional cell."], "values": {"band_gap_eV": 1.39, "gap_type": "indirect", "valence_top_at": "Γ", "conduction_bottom_at": "near k = (0.18, 0.18, 0)", "least_direct_gap_eV": 1.82, "least_direct_gap_at": "K", "band_gap_with_spin_orbit_eV": 1.38}, "measured": ["The measured band gap is 1.08 eV, an indirect gap, at room temperature, by photocurrent spectroscopy, on a bulk sample, taken here to be of the form with space group P6_3/mmc (quoted by Vishwanath et al., arXiv:1412.5728, 2014).", "A measured gap includes the effects of vibrations and of spin–orbit coupling, which usually narrow it, and an optical one is lower again by the exciton's binding. Where the gap is indirect, a value that isn't said to be direct or indirect may be the lowest direct gap.", "Measured: band gap 1.09 eV (indirect).", "Measured: band gap 1.1 eV (indirect).", "Measured: band gap 1.1 eV (2H, bulk, indirect).", "Measured: smallest direct gap 1.69 eV (2H, single crystal, 77 K, A exciton series limit, E perpendicular to c, exciton absorption series).", "Measured: smallest direct gap 1.57 eV (300 K, A exciton transition energy, exciton binding not added).", "Measured: smallest direct gap 1.55 eV (single crystal, 300 K, A exciton transition energy, exciton binding not added, piezoreflectance)."], "structure": {"cell": {"a": 3.305, "c": 13.092}, "sites": [["Mo", "2c", "1/3", "2/3", 0.25], ["Se", "4f", "1/3", "2/3", 0.6234]], "relaxed_in": "r²SCAN+rVV10", "starting_structure": "a calculated one from the Materials Project"}, "ground_state": {"method": "r²SCAN+rVV10", "program": "dft", "energy_above_hull_meV_per_atom": 0, "band_gap_eV": 0.98, "magnetic_order": "none"}, "notes_on_the_results": {"notes": ["The gap with spin–orbit coupling is HSE06's, less the 0.01 eV that the coupling takes from the gap in r²SCAN on this structure."]}, "run_times": {"this_property": ["HSE06 single point with band energies (6 atoms, 128 k-points, bands at 2 k-points): 72 s on 16 vCPUs (Intel Xeon).", "HSE06 single point (6 atoms, 128 k-points): 14 s on 16 vCPUs (Intel Xeon).", "r²SCAN single point, 2 runs (6 atoms): 7 s (98 k-points) and 13 s (363 k-points) on 4 vCPUs (Intel Xeon).", "r²SCAN single point with band energies, 2 runs (6 atoms, 98 k-points): 4 s (bands at 70 k-points) and 11 s (bands at 18 k-points) on 4 vCPUs.", "r²SCAN+SOC single point with band energies (6 atoms, 98 k-points, with a search for the band edges): 56 s on 16 vCPUs (Intel Xeon).", "Together these used 40 vCPU-minutes.", "Of these, the runs added for a study of the band edges with spin–orbit coupling used 17 vCPU-minutes."]}}